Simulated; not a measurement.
{"what": "The least recoil energy that knocks TiO off a surface, as in sputtering and in the ion step of plasma atomic layer etching", "surface": "bare TiN(100), then modified (added O: 6 in the cell, or 8.4 per nm²)", "kick": "It's given to the group TiO, led by its Ti, with ligands that it shared with its neighbours, along the outward normal. All its atoms get the same velocity, whereas a real collision usually hits one. Of a recoil of the Ti alone, only 75% would be the motion of the group as a whole, so its threshold could be quite different.", "series": "Other records change the material, its ending, the modifier, its coverage, the kicked atoms or the angle.", "method": "Born–Oppenheimer molecular dynamics in plane-wave PAW DFT, with r²SCAN in VASP, a cutoff of 400 eV and no dipole correction. It has a shifted 2×2 mesh, Gaussian smearing of 0.2 eV, whose free energy it follows, and the PAW files N, O and Ti_pv.", "search": "The kicked atoms are given one common velocity, and the rest start still, at 0 K. Velocity Verlet moves them on VASP's forces, with no thermostat and a time step that keeps each move under about 0.1 Å. As bonds stretch, the electrons are solved again from spin-polarised starts, and a lower state is taken. A trial near the threshold then goes back to about where that state became the lower. The energy that it still gains is added to the outward motion of the kicked atoms and their ligands. A trial ends once the leading atom has turned back, or has come clear, with whatever it carries, by 2.5 Å more than the covalent radii's sum and at least 4 Å, or by 0.8 Å less once it's over the whole slab and pulled by under 0.2 eV/Å. One that does neither in 1.6 ps or 700 steps, or that nears the slab's next image, counts as not leaving. One that is clear counts as leaving if it has energy to spare. That is its kinetic energy along the normal, less the binding that remains and the numerical drift of the total energy, of which a hot molecule, or one with atoms that weren't kicked, is charged only its rise's share. The binding comes from the slab and the fragment calculated apart, each neutral and as it stands. Kicks are tried until one that takes it off and one that doesn't lie within 6%. That assumes that a stronger kick never does less, which can fail where the atom runs into others or can take them with it. Where that seemed likely, a weaker kick was tried too.", "limits": "This is one site and one direction, and counts only the first flight. What leaves is taken to be neutral, and the electrons stay in their lowest state that was found. Their total spin is free to change, which a real flight may be too quick for, and would then cost more. There are no vibrations, which would spread the threshold, and no spin–orbit coupling, which would lower it for a heavy open-shell atom. It isn't the ion energy at which sputtering begins, since an ion passes on only part of its energy, and that has to be turned outwards.", "check_against_measurements": "Three thresholds in r²SCAN were checked against electron-beam damage. A threshold's largest part is the energy to free an atom, which was checked by 24 elements' cohesive energies, without zero-point or spin–orbit terms. In r²SCAN those are a mean of 0.36 eV (6%) off, and the differences between elements 0.51 eV (25%), of which 94% have the right sign. The three thresholds meet the marks that were set beforehand, and those differences miss theirs, of 20%. Neither check has a surface of this sort, so it's unchecked.", "slab": "Ti₃₂N₃₂O₆, over 71 Å². The slab was cut from the bulk crystal, with 4 atomic layers. The lowest 2 are held at the bulk's places. The modified layer is the lowest, in r²SCAN+rVV10 in our DFT code, of those that learned potentials proposed after 6,167 trial structures. A plasma leaves a layer that is less ordered, and often thicker. Its lattice is r²SCAN+rVV10's, from our DFT code. Its free atoms were relaxed in r²SCAN in VASP, to a largest force of 0.03 eV/Å.", "threshold_in_r²SCAN": {"eV": 15.9, "between_eV": [15.61, 16.47], "found": "where the spare energy vanishes, by interpolation", "the_Ti_leaves_just_above_it_as": "TiO", "ratio_to_the_frozen_removal_energy": 1.01}, "the_kicked_atoms": {"about": "In r²SCAN, before the kick. Bonds are judged by distance, up to 1.25 times the covalent radii's sum, but none is counted between a compound's cations, and only one for an H on a non-metal. Bader's charges scatter by about 0.1 e between like atoms.", "kicked_mass_Da": 63.9, "depth_of_the_Ti_under_the_highest_atom_Å": 0.25, "bonds_to_the_rest_Å": {"Ti–N": [1.92], "Ti–O": [1.89, 1.98, 1.98], "O–Ti": [1.79]}, "bonds_within_the_group_Å": {"Ti–O": [1.89]}, "Bader_charges_e": {"the_kicked_Ti": 2.17, "the_whole_group": 1.09, "mean_of_the_atoms_that_hold_it": {"N": -1.44, "O": -1.05, "Ti": 2.08}}}, "frozen_removal_energy": {"about": "The energy to take the kicked atoms far away with every atom frozen, theirs and the slab's, as single points on the r²SCAN structure. The slab and the free atoms are each neutral, and each the lowest that a few starting spins led to. The other methods start from r²SCAN's electronic states, and only rVV10 has long-range dispersion. Nothing relaxes, so it's more than a desorption energy.", "eV": {"r²SCAN": 15.69, "r²SCAN+rVV10": 16.01, "PBEsol": 15.61, "RPBE": 13.56}, "the_methods": "agree that it costs energy", "spread_eV": 2.45, "spread_%_of_r²SCAN's": 15.6, "moments_in_r²SCAN_μB": {"free TiO": 2, "the slab that is left": 0.36}}, "trials_in_r²SCAN": [{"kick_eV": 15.61, "outcome": "TiO comes clear, but would fall back", "after_fs": 196, "steps_calculated": 98, "highest_rise_of_the_group's_centre_Å": 4.45, "kinetic_energy_along_the_normal_eV": 0.06, "binding_that_remains_eV": 0.21, "spare_eV": -0.17, "gained_by_changes_of_spin_state_eV": 0.04, "drift_of_the_total_energy_%_of_the_kick": 0.3}, {"kick_eV": 16.47, "outcome": "TiO leaves", "after_fs": 150, "steps_calculated": 84, "highest_rise_of_the_group's_centre_Å": 4.91, "kinetic_energy_along_the_normal_eV": 0.91, "binding_that_remains_eV": 0.51, "spare_eV": 0.4, "drift_of_the_total_energy_%_of_the_kick": 0.0}, {"kick_eV": 22.27, "outcome": "TiO leaves", "after_fs": 90, "steps_calculated": 69, "highest_rise_of_the_group's_centre_Å": 5.22, "kinetic_energy_along_the_normal_eV": 7.55, "binding_that_remains_eV": 0.43, "spare_eV": 7.05, "gained_by_changes_of_spin_state_eV": 0.05, "drift_of_the_total_energy_%_of_the_kick": 0.4}], "the_slowest_flight_that_left": {"about": "In r²SCAN, after the kick of 16.47 eV. The rise, the kinetic energy and the pull are along the normal, for the centre of mass of the kicked atoms with any ligands that hung on them, less any that have broken away. Their moment is that within the PAW spheres, which hold only part of it.", "columns": ["fs", "rise_Å", "kinetic_energy_eV", "the_cell's_potential_energy_eV", "pull_back_eV_per_Å", "moment_μB"], "rows": [[7.77, 0.54, 14.49, 1.92, 5.56, 0.0], [16.13, 1.06, 11.45, 4.34, 5.51, 0.39], [25.46, 1.57, 8.67, 6.28, 5.17, 0.6], [34.53, 2.0, 6.63, 8.35, 4.23, 0.79], [47.79, 2.55, 4.57, 10.0, 3.26, 0.95], [62.43, 3.04, 3.13, 10.71, 2.57, 0.92], [79.26, 3.51, 2.12, 11.36, 1.7, 1.05], [100.94, 4.01, 1.48, 11.59, 0.95, 1.06], [126.43, 4.51, 1.08, 12.2, 0.62, 1.11]], "hardest_pull_eV_per_Å": 6.07, "at_a_rise_of_Å": 0.97, "as_TiO_comes_clear": {"angle_from_the_normal_deg": 26, "kinetic_energy_of_its_sideways_motion_eV": 0.22, "kinetic_energy_of_its_rotation_and_vibration_eV": 0.81, "kinetic_energy_of_the_slab_eV": 1.68, "largest_move_of_an_atom_of_the_slab_Å": 1.46}}, "tests_of_the_method": {"The frozen removal energy in r²SCAN on a shifted 4×4 mesh": {"eV": 15.82, "difference_eV": 0.13, "difference_%": 0.8}}, "structure": {"about": "In Å, with atoms counted from 0.", "cell": [[8.449, 0.0, 0.0], [0.0, 8.449, 0.0], [0.0, 0.0, 22.4]], "symbols": ["Ti", "Ti", "Ti", "Ti", "Ti", "Ti", "Ti", "Ti", "N", "N", "N", "N", "N", "N", "N", "N", "Ti", "Ti", "Ti", "Ti", "Ti", "Ti", "Ti", "Ti", "N", "N", "N", "N", "N", "N", "N", "N", "Ti", "Ti", "Ti", "Ti", "Ti", "Ti", "Ti", "Ti", "N", "N", "N", "N", "N", "N", "N", "N", "Ti", "Ti", "Ti", "Ti", "Ti", "Ti", "Ti", "Ti", "N", "N", "N", "N", "N", "N", "N", "N", "O", "O", "O", "O", "O", "O"], "positions": [[2.112, 4.224, 2.0], [4.224, 6.336, 2.0], [2.112, 0.0, 2.0], [4.224, 2.112, 2.0], [6.336, 4.224, 2.0], [0.0, 6.336, 2.0], [6.336, 0.0, 2.0], [0.0, 2.112, 2.0], [4.224, 4.224, 2.0], [6.336, 6.336, 2.0], [4.224, 0.0, 2.0], [6.336, 2.112, 2.0], [0.0, 4.224, 2.0], [2.112, 6.336, 2.0], [0.0, 0.0, 2.0], [2.112, 2.112, 2.0], [4.224, 4.224, 4.112], [6.336, 6.336, 4.112], [4.224, 0.0, 4.112], [6.336, 2.112, 4.112], [0.0, 4.224, 4.112], [2.112, 6.336, 4.112], [0.0, 0.0, 4.112], [2.112, 2.112, 4.112], [6.336, 4.224, 4.112], [0.0, 6.336, 4.112], [6.336, 0.0, 4.112], [0.0, 2.112, 4.112], [2.112, 4.224, 4.112], [4.224, 6.336, 4.112], [2.112, 0.0, 4.112], [4.224, 2.112, 4.112], [6.342, 4.23, 6.365], [-0.084, 6.25, 6.263], [6.262, 0.001, 6.329], [0.015, 2.183, 6.303], [2.113, 4.151, 6.331], [4.295, 6.351, 6.303], [2.189, 0.076, 6.344], [4.221, 2.11, 6.433], [-0.002, 4.215, 6.2], [2.112, 6.328, 6.272], [-0.008, -0.002, 6.271], [2.129, 2.116, 6.206], [4.233, 4.225, 6.263], [6.329, 6.334, 6.199], [4.228, 0.018, 6.206], [6.336, 2.12, 6.263], [1.165, 3.085, 9.433], [2.097, 6.379, 8.232], [0.041, -0.018, 8.23], [4.029, 1.916, 10.24], [4.227, 4.294, 8.689], [7.395, 5.282, 9.441], [5.197, -0.947, 9.434], [6.405, 2.111, 8.686], [2.196, 4.292, 8.3], [4.123, 6.295, 8.347], [1.959, -0.153, 8.223], [4.311, 2.202, 8.364], [6.285, 4.171, 8.325], [0.058, 6.392, 8.34], [6.402, 0.081, 8.298], [-0.043, 2.007, 8.347], [6.325, 6.415, 10.385], [2.162, 2.041, 10.486], [0.077, 4.21, 10.385], [4.124, 3.892, 10.392], [6.002, 2.004, 10.39], [4.145, 0.048, 10.482]], "held_atoms": [0, 1, 2, 3, 4, 5, 6, 7, 8, 9, 10, 11, 12, 13, 14, 15, 16, 17, 18, 19, 20, 21, 22, 23, 24, 25, 26, 27, 28, 29, 30, 31], "kicked_atoms": [51, 65], "direction_of_the_kick": [0, 0, 1], "moves_of_over_0.2_Å_by_the_end_of_the_trial_at_16.47_eV": {"Ti 32": [-0.04, -0.02, 0.37], "Ti 34": [-0.06, 0.07, 0.42], "Ti 37": [0.03, -0.03, 0.53], "Ti 39": [0.0, 0.04, 0.49], "N 46": [-0.03, -0.04, 0.2], "Ti 48": [-0.03, 0.26, 0.17], "Ti 51": [-0.09, -0.05, 4.65], "Ti 52": [-0.36, -0.3, 0.53], "Ti 53": [-0.07, 0.21, 0.26], "Ti 54": [0.0, -0.11, 0.53], "Ti 55": [0.11, 0.09, 0.5], "N 57": [-0.07, -0.1, 0.42], "N 59": [0.18, 0.07, 0.32], "N 60": [-0.08, 0.06, 0.37], "N 62": [0.04, 0.02, 0.34], "N 63": [0.15, 0.02, 0.21], "O 64": [0.01, -0.14, 0.59], "O 65": [2.94, -0.28, 5.71], "O 66": [0.1, 0.36, 0.16], "O 67": [-1.29, -0.69, -0.09], "O 68": [0.66, 0.28, 0.4], "O 69": [0.11, -0.4, 0.69]}}, "run_times": ["r²SCAN relaxation in VASP (70 atoms): 917 s on 32 vCPUs (AMD EPYC).", "single point in VASP (r²SCAN), 7 runs (68 to 70 atoms): 142 to 1,702 s each on 32 vCPUs (AMD EPYC, Intel Xeon).", "single points of a free atom or molecule in VASP, in several spin states (r²SCAN), 4 runs (2 atoms): 171 to 251 s each on 16 vCPUs (AMD EPYC, Intel Xeon).", "a leg of a r²SCAN trajectory in VASP, 9 runs (70 atoms): 2,874 to 5,053 s each on 32 vCPUs (AMD EPYC, Intel Xeon).", "single points in VASP (r²SCAN, r²SCAN+rVV10, PBEsol, RPBE), 2 runs (68 to 70 atoms): 267 to 539 s each on 32 vCPUs (AMD EPYC).", "single points of a free atom or molecule in VASP, in several spin states (r²SCAN, r²SCAN+rVV10, PBEsol, RPBE) (2 atoms): 228 s on 16 vCPUs (AMD EPYC).", "r²SCAN single point in VASP, with Bader's charges by critic2 (70 atoms): 158 s on 32 vCPUs (AMD EPYC)."]}